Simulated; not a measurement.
{"formula": "Ca2MnInO5", "space_group": "P2_1", "property": "band gap and magnetic moments under pressure", "method": {"name": "r²SCAN+U (U = 1.7 eV on Mn), from cells of slightly less and more volume with the shape and atoms relaxed, at 0 K", "program": "dft", "known_error": "In our tests of r²SCAN on nine mostly stiff crystals without moments, the gap's dE/d ln V was on average 1.0 eV from the measured one and its dE/dP 7 meV per GPa, though a soft crystal's error per GPa can be many times that, and those tests say nothing of a magnet's slopes."}, "notes": ["The remaining notes are on the crystal's structure and ground state.", "In our tests on oxides, the gap in r²SCAN with a U missed measured ones by 0.5 eV on average, and was about as often too wide as too narrow.", "r²SCAN+U can choose the wrong magnetic order, or give one to a crystal that really has none."], "caution": "Some of these results are doubtful; see the notes after them.", "structure": {"cell": {"a": 3.274, "b": 10.751, "c": 6.612, "beta": 103.91}, "sites": [["Ca", "2a", 0.0482, 0, 0.1735], ["Ca", "2a", 0.1577, 0.6221, 0.2963], ["Mn", "2a", 0.4354, 0.7708, 0.9412], ["In", "2a", 0.2451, 0.3524, 0.4401], ["O", "2a", 0.0695, 0.3754, 0.1117], ["O", "2a", 0.2495, 0.9903, 0.5314], ["O", "2a", 0.2901, 0.7238, 0.6418], ["O", "2a", 0.4261, 0.3167, 0.7672], ["O", "2a", 0.4506, 0.1033, 0.9795]], "relaxed_in": "r²SCAN+U (U = 1.7 eV on Mn)", "starting_structure": "a calculated one from the Alexandria database"}, "values": {"gap_slope_with_pressure_meV_per_GPa": null, "gap_slope_with_log_volume_eV": null, "least_direct_gap_slope_with_log_volume_eV": -0.74, "log_moment_slope_with_log_volume": -0.01, "hydrostatic_bulk_modulus_GPa": 89.2}, "ground_state": {"method": "r²SCAN+U", "program": "dft", "energy_above_hull_meV_per_atom": 81, "band_gap_eV": 1.83, "magnetic_order": "antiferromagnetic"}, "notes_on_the_results": {"notes": ["With 2% less and more volume (steps of 0.02 in ln V), and the shape and atoms relaxed, in the same magnetic order, the pressure changes by +1.86 and −1.71 GPa, which is a bulk modulus of 89.2 GPa. Each 1% of volume changes a by 0.26%, b by 0.80% and c by 0.00%, and the angles too.", "The r²SCAN+U gap changes by +13 meV when squeezed and by −22 meV when stretched. Those make no single slope, as the top of the valence bands moves to another k-point when stretched. The squeezed side alone gives a dE/d ln V of −0.67 eV and the stretched side −1.12, and neither counts as a result.", "The least direct gap changes by +14 meV when squeezed and by −15 meV when stretched, so its dE/d ln V is −0.74 eV and its dE/dP is 8.3 meV per GPa.", "The integral of the spin density's size, which is 0.46 μB per atom, changes by 0.00% when squeezed and by −0.04% when stretched, so d ln m/d ln V is −0.01.", "Its elastic constants didn't settle whether the structure is mechanically stable, and these results are for it with its symmetry kept.", "A slope of under 1 eV in the volume is within the method's error, so even its sign is unsure.", "The remaining notes are on the crystal's structure and ground state.", "The crystal's relaxation began in space group Cmc2_1 with 18 atoms in the primitive cell, and didn't keep that symmetry."]}, "run_times": {"this_property": ["r²SCAN+U relaxation in a fixed cell, 9 runs (36 atoms, 96 k-points, spin-polarised): from 2.0 min (4 steps) to 4.5 min (7 steps) on 16 vCPUs (AMD EPYC), summing to 29 min.", "r²SCAN+U single point with band energies, 3 runs (36 atoms, 96 k-points, spin-polarised): from 72 s (bands at 35 k-points) to 86 s (bands at 34 k-points) on 16 vCPUs (AMD EPYC), summing to 3.9 min.", "Together these used 8.7 vCPU-hours."]}}